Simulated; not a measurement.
{"formula": "C12H8N2O4S", "space_group": "C2/c", "property": "Bader charges", "method": {"name": "r²SCAN+rVV10, with Bader's analysis of the density", "program": "our DFT code", "known_error": "In our tests on over 100 crystals, our DFT code's and VASP's mean charges of an element differed by 0.01 e in the median, and by about 0.3 e at most, in perchlorates, where our DFT code's match a calculation with all the electrons."}, "notes": ["Sites are numbered by element in the order of the structure's list, and are given only where an element's atoms differ by 0.05 e or more.", "A Bader charge is not an oxidation state: in a salt it's usually smaller, and in an alloy it also counts how the atoms share the space.", "Our own script averages the atoms' charges, and gives any maximum of the density on a bond between two like atoms of a non-metal or metalloid to those atoms."], "caution": "The crystal's structure or ground state is in some doubt; see the notes after the results.", "values": {"mean_charges_e": {"C": 0.02, "H": 0.11, "O": -0.5, "N": 0.34, "S": 0.21}, "charges_of_unlike_sites_e": {"C1": 0.24, "C2": 0.01, "C3": -0.18, "C4": 0.02, "C5": 0.01, "C6": 0.0}, "mean_basin_volumes_Å3": {"C": 10.4, "H": 5.9, "O": 15.5, "N": 7.1, "S": 25.0}}, "structure": {"cell": {"a": 7.083, "b": 13.979, "c": 11.218, "beta": 99.36}, "sites": [["C", "8f", 0.0922, 0.1511, 0.0123], ["C", "8f", 0.153, 0.1777, 0.132], ["C", "8f", 0.1541, 0.465, 0.8421], ["C", "8f", 0.1563, 0.068, 0.9637], ["C", "8f", 0.2151, 0.4899, 0.963], ["C", "8f", 0.2219, 0.3814, 0.7948], ["H", "8f", 0.1011, 0.2431, 0.1667], ["H", "8f", 0.1073, 0.0504, 0.8699], ["H", "8f", 0.1615, 0.4456, 0.499], ["H", "8f", 0.1767, 0.362, 0.7011], ["O", "8f", 0.0734, 0.292, 0.5247], ["O", "8f", 0.13, 0.179, 0.6582], ["N", "8f", 0.0457, 0.2112, 0.5623], ["S", "4e", 0, 0.4559, 0.25]], "relaxed_in": "r²SCAN+rVV10", "starting_structure": "a measured one from the Crystallography Open Database"}, "ground_state": {"method": "r²SCAN+rVV10", "program": "our DFT code", "energy_above_hull_meV_per_atom": 470, "magnetic_order": "none"}, "notes_on_the_results": {"notes": ["The remaining notes are on the crystal's structure and ground state.", "Its volume ends 7% smaller than in the measured structure from which it began. The calculation leaves out thermal and zero-point expansion.", "In our tests on crystals of molecules, so narrow a gap in r²SCAN+rVV10 was typically 25 to 40% narrower than HSE06's, which may itself be too narrow."]}, "run_times": {"this_property": ["Our DFT code, r²SCAN+rVV10 single point with Bader charges (54 atoms, 81 k-points): 41 s on 16 vCPUs (Intel Xeon)."]}}